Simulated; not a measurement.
{"material": "amorphous Si₉₁La₉ oxide", "family": "silicate glasses and oxynitrides", "design": {"base": "Si", "second": "La", "second_percent": 9, "third": null, "third_percent": 0, "fourth": null, "fourth_percent": 0, "nitrogen": 0}, "nominal_atomic_percent": {"La": 3.05, "O": 66.16, "Si": 30.8}, "method": "The learned potential PET-MAD-S 1.6 cooled 6 melts of about 100 atoms (starting temperature 4000 to 4400 K) at 88 to 97 K/ps, with its pressure corrected to DFT's, to 45% of their starting temperature, and then to 300 K in a few ps. r²SCAN+rVV10 then relaxed each glass's atoms and volume at 0 K. Springs kept the hot anions from pairing. So fast a quench leaves more disorder than a real glass has, and the composition may really crystallise or unmix. VASP then calculated the cells in r²SCAN+rVV10 at one k-point, without spin. A cell counts as relaxed if no force is over 0.15 eV/Å. A learned potential proposes how the ions follow a strain or a field, and directions in which it slides are pinned. That can leave one cell's modulus a fifth too high. The moduli are Voigt's averages, an upper bound. Neighbours are counted within 1.32 times the cation's usual distance to its three nearest anions, and their means are over the cations. The mean bond length averages each kind of bond's median. The formation energy is from the elements' crystals and molecules, whose runs had their own cutoff and k-meshes, with no correction. ε∞ and the Born charges are plain r²SCAN's. The spectrum is VASP's r²SCAN+U, with a U of 3 eV on La's 4f shell, in Dudarev's form. It is of independent electrons on a 2×2×2 mesh, with the empty bands raised by HSE06's shift from r²SCAN+U's levels. Tauc's line is fitted where α is 30,000 to 200,000 per cm, and no gap is given where it ends well below the cells' lowest transitions. The index is at 633 nm, from ε∞ in a finite field, with that spectrum's dispersion.", "check_against_measurements": {"summary": "Against measurements on dense films and bulk glasses of oxides and oxynitrides, this method's mean error, and its root-mean-square error in a change, were: density 1% low and 5% (45 cases); Young's modulus 18% low and 21% (29 cases); index 1% high and 3% (34 cases); dielectric constant κ 3% low and 37% (76 cases); Tauc gap 13% low and 23% (31 cases, and 1 with no value). Over amorphous materials of all sorts, they were 1% high and 2% for 50 bond lengths, and 1% high and 13% for 53 coordination numbers. No formation energy or thermal conductivity was compared. Those cases had no U on La, so the Tauc gap and the index with it haven't been compared with measurements.", "properties": {"density": {"bar": "met", "least_change_taken_as_resolved": "12%"}, "Young's modulus": {"bar": "missed, with an error in a change of 21% (23% among films), against a bar of 11% and 64% for predicting no change", "least_change_taken_as_resolved": "26%"}, "refractive index": {"bar": "missed, with an error in a change of 4.1% among films, against a bar of 3.5% and 19% for predicting no change", "least_change_taken_as_resolved": "7%"}, "dielectric constant κ": {"bar": "missed, with an error in a change of 37% (45% among films), against a bar of 15% and 90% for predicting no change", "least_change_taken_as_resolved": "57%"}, "Tauc gap": {"bar": "missed, with an error in a change of 23%, against a bar of 9% and 39% for predicting no change", "least_change_taken_as_resolved": "26%"}, "mean bond length": {"bar": "missed, with an error in a change of 2.7% among films, against a bar of 2% and 22% for predicting no change", "least_change_taken_as_resolved": "4%"}, "mean coordination number": {"bar": "missed, with an error in a change of 13% (15% among films), against a bar of 10% and 69% for predicting no change", "least_change_taken_as_resolved": "17%"}}}, "density_g_per_cm3": {"mean": 2.672, "standard_error": 0.067, "cells": 6}, "youngs_modulus_gpa": {"mean": 69.02, "standard_error": 1.433, "cells": 6}, "refractive_index": {"mean": 1.529, "standard_error": 0.017, "cells": 4}, "static_dielectric_constant": {"mean": 5.351, "standard_error": 0.39, "cells": 4}, "tauc_gap_ev": {"mean": 6.675, "standard_error": 0.114, "cells": 4}, "mean_coordination": {"mean": 4.153, "standard_error": 0.033, "cells": 6}, "mean_bond_length_angstrom": {"mean": 1.725, "standard_error": 0.018, "cells": 6}, "formation_energy_ev_per_atom": {"mean": -3.024, "standard_error": 0.012, "cells": 6}, "reuss_lower_bound_on_youngs_modulus_gpa": 60.561, "neighbours": {"La": {"O": {"number": 5.667, "median_distance_angstrom": 2.479}}, "O": {"La": {"number": 0.258, "median_distance_angstrom": 2.479}, "Si": {"number": 1.866, "median_distance_angstrom": 1.621}}, "Si": {"O": {"number": 4.005, "median_distance_angstrom": 1.621}}}, "spectrum": {"note": "Near and below the gap it includes the defect states that so fast a quench leaves.", "photon_energy_ev": [5.7, 6.2, 6.7, 7.2, 7.7, 8.2, 8.7, 9.2, 9.7], "epsilon_2": [0.0, 0.005, 0.02, 0.098, 0.217, 0.433, 0.708, 0.937, 1.164]}, "notes_on_the_results": {"remarks": ["HSE06's highest filled and lowest empty levels at Γ, which may be a defect's, lie 6.14, 6.09, 5.99, 6.53 eV apart in the cells. It puts the six levels on each side of the gap 1.18 eV further apart, on average, than r²SCAN+U does.", "Tauc's line is fitted to the cells' mean r²SCAN+U spectrum of independent electrons, raised by that much, where α is 30,000 to 200,000 cm⁻¹. α first reaches 10,000 cm⁻¹ at 6.90 eV and 100,000 cm⁻¹ at 8.25 eV.", "The cells' own indices are 1.533, 1.480, 1.561, 1.541, and those cells' mean density is 2.664 g/cm³."]}, "run_times": ["melt and quench on the learned potential PET-MAD-S 1.6 (with VASP's single points, to correct its pressure), 5 runs (98 to 103 atoms): 4,999 to 7,957 s each on 4 vCPUs (AMD EPYC, Intel Xeon).", "r²SCAN+rVV10 relaxation in VASP, 6 runs (98 to 103 atoms): 268 to 1,241 s each on 16 vCPUs (AMD EPYC, Intel Xeon).", "r²SCAN response to a field in VASP, 4 runs (98 to 103 atoms): 1,172 to 2,334 s each on 16 vCPUs (AMD EPYC, Intel Xeon).", "r²SCAN+rVV10 force constants in VASP, 4 runs (98 to 103 atoms): 522 to 762 s each on 16 vCPUs (AMD EPYC, Intel Xeon).", "r²SCAN+rVV10 elastic constants in VASP, 6 runs (98 to 103 atoms): 852 to 1,592 s each on 16 vCPUs (AMD EPYC, Intel Xeon).", "HSE06 levels in VASP, 4 runs (98 to 103 atoms): 157 to 249 s each on 16 vCPUs (AMD EPYC, Intel Xeon).", "melt and quench on the learned potential PET-MAD-S 1.6 (98 atoms): 2,945 s on 4 vCPUs (Intel Xeon).", "r²SCAN+U levels in VASP, 4 runs (98 to 103 atoms): 127 to 186 s each on 4 vCPUs (AMD EPYC).", "r²SCAN+U optical spectrum in VASP, 4 runs (98 to 103 atoms): 412 to 991 s each on 16 vCPUs (AMD EPYC, Intel Xeon)."]}